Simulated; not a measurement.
{"formula": "C8H7O9Tb", "space_group": "P-1", "property": "effective masses", "method": {"name": "r²SCAN+rVV10 without spin–orbit coupling or phonons, as the bare bands' conductivity masses, averaged over each edge's carriers at 300 K", "program": "Our DFT code and BoltzTraP2 26.3.1"}, "notes": ["A carrier's mass is the harmonic mean over directions.", "The distance to the next band is the least at one k-point, among the states within 0.1 eV of the edge.", "Real 4f levels, which are left out, can lie within the gap, and then take the place of a band edge.", "Coordinates of k are in the reciprocal axes of the conventional cell.", "The remaining notes are on the crystal's structure and ground state.", "Tb is calculated as trivalent, with its 4f electrons held in the core, so their moment and levels are left out. Its PAW file is pslibrary's, regenerated with an added f projector that was set by agreement with VASP.", "Tb's filled 4f level can really lie above the anions' bands, and narrow the gap greatly.", "The gap in r²SCAN+rVV10 is usually too narrow, unless a real 4f level lies inside it."], "caution": "Some of these results are doubtful; see the notes after them.", "values": {"electron_mass_mₑ": 3.8, "electron_masses_by_direction_mₑ": {"at 3° from [1−11]": 2.1, "at 19° from [11−1]": 3.6, "at 15° from [011]": 26}, "electron_density_of_states_mass_mₑ": 4.5, "effective_density_of_conduction_states_at_300_K_per_cm3": 2.4e+20, "conduction_bottom_at": "zone-boundary point k = (0, 0, 0.5)", "distance_to_the_next_conduction_band_eV": 0.06, "hole_mass_mₑ": 3.2, "hole_masses_by_direction_mₑ": {"at 3° from the normal to the bc plane": 1.3, "at 7° from b": 6.9, "at 7° from the normal to the ab plane": 37}, "hole_density_of_states_mass_mₑ": 5.8, "effective_density_of_valence_states_at_300_K_per_cm3": 3.5e+20, "valence_top_at": "Γ", "distance_to_the_next_valence_band_eV": 0.0}, "structure": {"cell": {"a": 6.96, "b": 7.861, "c": 9.117, "alpha": 68.09, "beta": 86.18, "gamma": 83.62}, "sites": [["Tb", "2i", 0.2426, 0.0097, 0.3667], ["H", "2i", 0.0481, 0.6767, 0.2424], ["H", "2i", 0.2366, 0.7005, 0.0349], ["H", "2i", 0.2553, 0.4669, 0.8983], ["H", "2i", 0.3278, 0.0824, 0.8646], ["H", "2i", 0.3628, 0.4377, 0.581], ["H", "2i", 0.4165, 0.3533, 0.1753], ["H", "2i", 0.5703, 0.2254, 0.2878], ["C", "2i", 0.035, 0.2014, 1.0016], ["C", "2i", 0.0805, 0.2912, 0.828], ["C", "2i", 0.1162, 0.6499, 0.6915], ["C", "2i", 0.202, 0.4591, 0.7909], ["C", "2i", 0.2291, 0.1196, 0.6408], ["C", "2i", 0.2533, 0.1928, 0.7672], ["C", "2i", 0.3605, 0.3704, 0.7098], ["C", "2i", 0.4365, 0.6662, 0.2326], ["O", "2i", 0.0601, 0.3048, 0.2949], ["O", "2i", 0.0677, 0.0841, 0.6105], ["O", "2i", 0.1405, 0.777, 0.9458], ["O", "2i", 0.165, 0.1141, 0.0931], ["O", "2i", 0.2384, 0.7524, 0.601], ["O", "2i", 0.3236, 0.7754, 0.2766], ["O", "2i", 0.38, 0.0982, 0.5609], ["O", "2i", 0.3903, 0.5942, 0.1389], ["O", "2i", 0.4632, 0.2231, 0.2242]], "relaxed_in": "r²SCAN+rVV10", "starting_structure": "a measured one from the Crystallography Open Database"}, "ground_state": {"method": "r²SCAN+rVV10", "program": "our DFT code", "energy_above_hull_meV_per_atom": 125, "magnetic_order_without_4f_moments": "none"}, "notes_on_the_results": {"on_the_method": {"known_error": "We have no test on bands as narrow as its electrons' and holes', whose masses depend strongly on the functional, and whose real carriers often hop as small polarons."}}, "run_times": {"this_property": ["Our DFT code, r²SCAN+rVV10 single point with band energies, 6 runs (50 atoms, 24 k-points): from 12 s (bands at 1 k-point) to 2.8 min (bands at 293 k-points) on 16 vCPUs (AMD EPYC), summing to 5.4 min.", "BoltzTraP2, band interpolation and Boltzmann transport (50 atoms, 10 bands, 584 irreducible k-points): 9 s on 4 vCPUs (AMD EPYC).", "Together these used 88 vCPU-minutes."]}}